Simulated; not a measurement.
{"formula": "MoSi2", "space_group": "I4/mmm", "property": "dilute substitutional solute", "of": {"solute": "Ru"}, "method": {"name": "r²SCAN supercell, relaxed in a fixed cell and corrected for its strain", "program": "dft", "known_error": "In pure non-magnetic metals, plain r²SCAN missed 22 measured heats of solution by 0.13 eV on average and up to 0.5, 32 changes of volume by 0.6 Å³ and up to 3.8, with transition metals' the worst, and 18 bindings with a vacancy by 0.07 eV and up to 0.2, and all three heats at saturation were 0.3 to 0.7 eV too high; no compound was checked."}, "notes": ["One atom of Ru took the place of one of Mo or Si in a supercell of 60 atoms that repeats every 10.1 Å, and the atoms were relaxed in the fixed cell. Each of two unlike sites was calculated.", "No site between the atoms was calculated. Each relaxation kept its starting symmetry, so a lower form with less would have been missed. Zero-point motion and the entropy of vibrations are left out."], "structure": {"cell": {"a": 3.202, "c": 7.819}, "sites": [["Mo", "2a", 0, 0, 0], ["Si", "4e", 0, 0, 0.3353]], "relaxed_in": "r²SCAN", "starting_structure": "a measured one from the Crystallography Open Database"}, "values": {"replaces": "Mo", "heat_of_solution_from_its_element_eV": -0.74, "chemical_potential_of_the_replaced_atom_for_that_heat_from_its_element_eV": -1.41, "heat_of_solution_at_saturation_eV": 0.95, "change_of_volume_Å3_per_solute_atom": -2.1, "strongest_binding_with_a_neighbouring_vacancy_that_is_not_rare_at_that_chemical_potential_eV": null}, "ground_state": {"method": "r²SCAN", "program": "dft", "energy_above_hull_meV_per_atom": 0, "magnetic_order": "none"}, "notes_on_the_results": {"notes": ["With a lone vacancy of Si, a check fails. The electrons or holes that it frees crowd the bands of so small a supercell, which can make its energy far too high. So any figure below for the binding energy is only as calculated, and doesn't count as a value.", "Its heat of solution on Mo is −0.74 eV, counted from hcp Ru (space group P6_3/mmc), so dissolving it gives off heat. That is for the growth of the host that favours the solute most, with a chemical potential, counted from the element at 0 K, of −1.41 eV for Mo, in equilibrium with elemental Si. It would be 3.00 eV on Si, in the growth that favours each. So those differences aren't site preferences. In a growth in which the host is poorest in Mo, the Ru prefers the site of Mo to that of Si by 4.30 eV. In a growth in which the host is poorest in Si, the Ru prefers the site of Mo to that of Si by 2.64 eV. At saturation the heat on Mo is 0.95 eV, with chemical potentials, counted from the elements at 0 K, of −1.14 eV for Ru and −0.85 eV for Mo, in equilibrium with solid RuSi₂ from the Materials Project. The higher that is, the less dissolves.", "Relaxing moves the nearest atoms: 10 Si by 0.02 Å outwards on average. By the cell's stress and the host's bulk modulus, each atom of Ru would shrink the crystal by 2.1 Å³, or 16% of a mean atom's volume. The Ru has next to no moment.", "Its binding energy with a vacancy of Mo at 3.20 Å is 0.19 eV, so they attract. There the Ru, which is on Mo, moves 0.03 Å towards the empty site. With other neighbours it is 1.57 eV for Si at 2.62 Å and 1.36 eV for Si at 2.60 Å. Each is counted from the solute and the vacancy in cells of their own, with every cell corrected for its strain. A lone vacancy takes 2.51 eV on Mo and 2.95 eV on Si, in the growth for which the heat of solution is given. A kind that takes over 0.3 eV more than the cheapest is rare, and its binding doesn't count."]}, "run_times": {"this_property": ["Choice of a supercell: 4 s on 16 vCPUs (Intel Xeon).", "r²SCAN single point, 3 runs (3 atoms, 4,000 k-points): 35 to 55 s each on 4 vCPUs (Intel Xeon), summing to 2.4 min.", "r²SCAN single point, 17 runs: from 20 s (59 atoms, 3×3×3 k-mesh, spin-polarised) to 3.8 min (59 atoms, 200 k-points) on 16 vCPUs (AMD EPYC), summing to 20 min.", "r²SCAN relaxation in a fixed cell, 14 runs (3×3×3 k-mesh): from 11 s (60 atoms, 4 steps) to 73 s (59 atoms, 6 steps) on 16 vCPUs (AMD EPYC), summing to 7.5 min.", "Together these used 7.6 vCPU-hours.", "Its runs, timed or not, include those on the perfect crystal, but not any shared ones behind its elements' energies and its competing phases."]}}